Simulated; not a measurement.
{"formula": "Li2IrO3", "space_group": "C2/m", "property": "the elastic constants, and the bulk, shear and Young's moduli", "method": {"name": "small strains, starting from the crystal as relaxed in BEEF-vdW", "program": "VASP 6.6.1", "run_in": "BEEF-vdW", "as_run": ["VASP strained the relaxed crystal, in BEEF-vdW."], "in_general": "The cell is strained slightly along each independent direction, its atoms are relaxed, and the elastic constants are read from the stresses, in the ground state's own method and magnetic order. The moduli are Hill's means for a dense polycrystal at 0 K. They say how a perfect crystal gives at first, and nothing of when it yields or breaks. Our DFT code, VASP or ABINIT gives the forces and stresses, and our own scripts fit the constants to them. Outside our DFT code they also relax the atoms, and they correct VASP's stress for its cutoff.", "caveats": ["The ground state's runs didn't search the filling of the open d or f shell, so a state of lower energy, perhaps with a gap, may have been missed."]}, "notes": ["VASP strained the relaxed crystal, in BEEF-vdW."], "caution": "Some of these results are doubtful; see the notes after them.", "structure": {"cell": {"a": 5.087, "b": 9.035, "c": 5.164, "beta": 108.77}, "sites": [["Li", "2a", 0, 0, 0], ["Li", "2d", 0, 0.5, 0.5], ["Li", "4g", 0, 0.3401, 0], ["Ir", "4h", 0, 0.1688, 0.5], ["O", "4i", 0.2305, 0, 0.7315], ["O", "8j", 0.25, 0.1703, 0.26]], "relaxed_in": "BEEF-vdW", "starting_structure": "a calculated one from the Open Quantum Materials Database"}, "values": {"bulk_modulus_in_GPa": null, "shear_modulus_in_GPa": null, "Young's_modulus_in_GPa": null}, "notes_on_the_results": {"notes": ["Stiffness: no reliable result. A strained cell lies 7.4 meV per atom lower than it would if its stress were linear in the strain, so the stresses give no reliable elastic constants. That can happen where a strain lets an open shell's orbitals or spins settle into another state, or where the crystal is near an instability.", "A linear fit to the stresses all the same gives, in GPa, C₁₁ = 135, C₁₂ = 105, C₁₃ = 60.8, C₂₂ = 184, C₂₃ = 60.9, C₃₃ = 182, C₄₄ = 38.9, C₅₅ = 40.5, C₆₆ = −107, C₁₅ = 10.2, C₂₅ = −8.2, C₃₅ = 0.8, C₄₆ = −15.0 (atoms relaxed under strains of about 2%, x along a and y in the plane of a and b). By those the crystal would be mechanically unstable. These numbers may be far off, and don't count as results."]}, "run_times": {"this_calculation": ["The learned potential PET-OMat, finite-difference Hessian to precondition DFT's relaxation, 11 runs (12 atoms): 8 to 14 s each on 4 vCPUs, summing to 2.0 min.", "VASP, BEEF-vdW relaxation in a fixed cell for the elastic constants, 11 runs (12 atoms, 1,584 k-points, spin-polarised): from 20 min (2 steps) to 4.9 h (10 steps) on 16 vCPUs, summing to 24 h.", "VASP, BEEF-vdW single point for the elastic constants (12 atoms, 1,584 k-points, spin-polarised): 9.3 min on 16 vCPUs (Intel Xeon).", "Together these used 386 vCPU-hours."]}}